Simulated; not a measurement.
{"formula": "InSb", "space_group": "Cmcm", "property": "surface energy and work function", "of": {"face": "(1 1 0)", "termination": "InSb2, with In2Sb at 1.59 Å beneath it as cut"}, "method": {"name": "r²SCAN+rVV10 on a slab", "program": "dft"}, "notes": ["The cut breaks 20.6 In–Sb (3.00 to 3.24 Å) and 2.6 Sb–Sb (2.88 Å) bonds per nm², for the two new faces together.", "The slab is bare and stoichiometric. A learned potential (PET-OMat) chose its cut and starting positions, from which r²SCAN+rVV10 relaxed it, with its middle held.", "The values leave out spin–orbit coupling.", "The remaining notes are on the crystal's structure and ground state.", "A real form can lie above another if it is made at high pressure or temperature. DFT can also misrank two forms, as r²SCAN puts rutile above anatase, and hcp Co above bcc."], "caution": "Some of these results are doubtful; see the notes after them.", "structure": {"cell": {"a": 6.008, "b": 6.187, "c": 18.036}, "sites": [["In", "4c", 0, 0.0574, 0.25], ["In", "8f", 0, 0.4291, 0.0891], ["Sb", "4c", 0, 0.5546, 0.25], ["Sb", "8f", 0, 0.0707, 0.576]], "relaxed_in": "r²SCAN+rVV10", "starting_structure": "a calculated one from the Materials Project", "slab": {"atoms": 36, "thickness_A": 12.9, "surface_cell": {"a": 4.31, "b": 18.04, "gamma": 90.0}}}, "values": {"surface_energy_J_per_m2": null, "work_function_eV": null}, "ground_state": {"method": "r²SCAN+rVV10", "program": "dft", "energy_above_hull_meV_per_atom": 136, "magnetic_order": "none"}, "notes_on_the_results": {"notes": ["More than 3.5 Å below the face, neighbouring atoms move 2.1 Å against each other as the slab relaxes, so it may no longer be a piece of this crystal. So its figures are unreliable, and none is given as a value.", "The remaining notes are on the crystal's structure and ground state.", "The crystal lies 136 meV per atom above another structure of this formula, a measured one (COD 9008853) in space group F-43m."], "on_the_method": {"known_error": "None applies, since it gives no value."}}, "run_times": {"this_property": ["The learned potential PET-OMat, first guess at the structure, which DFT may not use (12 atoms): 9 s on 4 vCPUs (Intel Xeon).", "The learned potential PET-OMat, screening and relaxations of candidate slabs, 3 runs (at most 112 atoms): from 89 s (1 face) to 4.3 min (13 faces) on 16 vCPUs, summing to 7.7 min.", "r²SCAN+rVV10 relaxation in a fixed cell (12 atoms, 81 k-points, cell with vacuum, 7 steps): 4 s on one H100 GPU.", "r²SCAN+rVV10 relaxation in a fixed cell (12 atoms, 81 k-points, cell with vacuum, 6 steps): 27 s on 16 vCPUs (Intel Xeon).", "r²SCAN+rVV10 single point, 4 runs (12 atoms): from 36 s (676 k-points) to 89 s (567 k-points) on 4 vCPUs, summing to 4.3 min.", "r²SCAN+rVV10 relaxation in a fixed cell, 2 runs (cell with vacuum): 40 s (48 atoms, 12 k-points, 6 steps) and 2.4 min (36 atoms, 18 k-points, 7 steps) on 16 vCPUs.", "r²SCAN+rVV10 single point, 2 runs: 33 s (12 atoms, 624 k-points) and 86 s (36 atoms, 39 k-points, cell with vacuum) on 16 vCPUs (Intel Xeon).", "r²SCAN+rVV10 single point (48 atoms, 27 k-points, cell with vacuum): 11 min on 4 vCPUs (AMD EPYC 7571).", "Together these used 4.5 vCPU-hours and 4 s of an H100.", "These runs were for 4 cuts of its faces together."]}}